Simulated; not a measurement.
{"formula": "CoVBr6", "space_group": "C2/m", "property": "electric field gradients and quadrupole couplings", "method": {"name": "r²SCAN+U+rVV10 (U = 2.3 eV on Co and 1 eV on V)", "program": "dft", "known_error": "In our tests on 74 crystals, none a known magnet or with a U, 83 quadrupole couplings lay typically 10% from the measured ones, but small ones can be far off, and in four salts with nearly degenerate d orbitals Fe's Mössbauer splittings were mostly 1.6 to 3 times too large."}, "notes": ["The gradients are for atoms at rest. Vzz is the tensor's principal value of largest size. A coupling is the size of eQVzz/h, for the isotope's tabulated quadrupole moment Q (Stone, IAEA, INDC(NDS)-0833, 2021). A site's number counts its element's sites in the structure's order.", "The gradients are those of the magnetic state, whose order, uneven filling of the orbitals or slight distortion can give a site a gradient or an asymmetry that the structure's symmetry forbids. Where it makes a site's atoms differ, the largest is given. An NQR line leaves out the hyperfine field of that order, which would split it.", "The remaining notes are on the crystal's structure and ground state.", "In our tests on five chlorides and bromides, the gap in r²SCAN with a U was up to 1.5 eV too narrow.", "r²SCAN+U+rVV10 can choose the wrong magnetic order, or give one to a crystal that really has none."], "caution": "Some of these results are doubtful; see the notes after them.", "values": {"sites": {"Co": {"Vzz_1e21_V_per_m2": 8.74, "asymmetry": 0.44, "isotope": "59Co", "quadrupole_coupling_size_MHz": 88.8, "highest_NQR_line_MHz": 18.7}, "V": {"Vzz_1e21_V_per_m2": -8.08, "asymmetry": 0.68, "isotope": "51V", "quadrupole_coupling_size_MHz": 10.2, "highest_NQR_line_MHz": 2.07}, "Br1": {"Vzz_1e21_V_per_m2": -19.8, "asymmetry": 0.9, "Vzz_axis": "along b", "isotope": "79Br", "quadrupole_coupling_size_MHz": 148, "highest_NQR_line_MHz": 83.3}, "Br2": {"Vzz_1e21_V_per_m2": -19.5, "asymmetry": 0.83, "Vzz_axis": "at 90° to its shortest bond (to V)", "isotope": "79Br", "quadrupole_coupling_size_MHz": 146, "highest_NQR_line_MHz": 80.7}}}, "structure": {"cell": {"a": 6.409, "b": 11.165, "c": 6.174, "beta": 89.21}, "sites": [["Co", "2a", 0, 0, 0], ["V", "2c", 0, 0, 0.5], ["Br", "4i", 0.3137, 0, 0.2644], ["Br", "8j", 0.1533, 0.1558, 0.7402]], "relaxed_in": "r²SCAN+U+rVV10 (U = 2.3 eV on Co and 1 eV on V)", "starting_structure": "a calculated one from the Alexandria database"}, "ground_state": {"method": "r²SCAN+U+rVV10", "program": "dft", "energy_above_hull_meV_per_atom": 72, "magnetic_order": "antiferromagnetic", "kind_of_order_is_decided_in_this_method": false}, "notes_on_the_results": {"notes": ["By Löwdin's projections, Br1's p orbital along the axis of Vzz holds 1.87 electrons, and the two across it 1.73 each on average; Br2's p orbital along the axis of Vzz holds 1.88 electrons, and the two across it 1.74 each on average. These counts move charge from anions to cations, so they compare only between sites with like neighbours, and to about 0.03 electron. In our tests an imbalance of under 0.2 electron followed the gradient poorly.", "Where the asymmetry is near 1, Vzz's sign and axis say little.", "The remaining notes are on the crystal's structure and ground state.", "The magnetic order is undecided, since a last start reached a state below the one that is given, and no other orders were tried there.", "Relaxed from the opposed order's symmetrised structure and larger moments, the crystal reaches a state with parallel spins that lies 2.1 meV per Co or V atom below the state that is given, with a gap of about 0.5 eV.", "The electrons with a U may settle in several states, and this is the lowest that a search found in this cell."]}, "run_times": {"this_property": ["r²SCAN+U+rVV10 single point with electric field gradients (16 atoms, 90 k-points, spin-polarised): 50 s on 16 vCPUs (Intel Xeon).", "r²SCAN+U+rVV10 single point (16 atoms, 90 k-points, spin-polarised): 75 s on 16 vCPUs (Intel Xeon).", "Together these used 33 vCPU-minutes."]}}